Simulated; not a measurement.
{"formula": "CaPd6Zn5", "space_group": "Cmmm", "property": "optical response and colour of a metal", "method": {"name": "r²SCAN", "program": "dft", "known_error": "In our tests on 21 metals, its reflectance near 633 nm missed the measured one by 4 percentage points in the median, but by 19 to 28 in copper, TiN and AuAl₂, and in an earlier test by 38 in VN."}, "notes": ["The spectrum is that of independent particles, without local fields or spin–orbit coupling. The free electrons' damping isn't calculated, but taken as 0.1 eV. The transitions between bands are smeared by 0.1 eV, and their lifetimes, which would smooth peaks and dips, are left out.", "A reflectance is a flat surface's at normal incidence, and the colour is that of its mirror reflection in daylight. They and ε are means over polarisations. The film is free-standing and has that mean ε, and the sunlight is AM1.5G. The sphere is far smaller than the wavelength, and a value for a range is a mean over photon energy.", "The lowest plasmon is taken as the first energy at which ε₁ rises through zero with an ε₂ under 2, or under 5 if that zero is sharp. The strongest peak of energy loss can lie far higher. Over 8 eV ε₁ often grazes zero, so the plasmon can be many eV wide, and another zero could have counted. Its energy hasn't been tested against measurement."], "values": {"unscreened_plasma_energy_of_free_electrons_eV": 5.59, "least_unscreened_plasma_energy_over_polarisations_eV": 4.66, "polarisation_of_plasmon_and_onset": "along c", "lowest_plasmon_eV": 11.32, "interband_onset_eV": null, "reflectance_percent": {"450 nm": 46, "550 nm": 54, "633 nm": 63, "650 nm": 64}, "permittivity_at_633_nm": {"ε1": -7.5, "ε2": 12}, "interband_ε2": {"0.5 eV": 59, "0.75 eV": 45, "1 eV": 28, "1.25 eV": 20, "1.5 eV": 17, "2 eV": 11, "3 eV": 9.8, "5 eV": 5.2}, "plasmonic_quality_−ε1/ε2_at_633_nm": 0.61, "colour_CIELAB": {"L*": 79, "a*": 4, "b*": 9, "C*": 9}, "sunlight_absorbed_by_an_opaque_piece_percent": 35, "daylight_through_a_10_nm_film_percent": 37, "width_of_hyperbolic_range_eV": 0.0, "absorption_of_a_small_sphere_in_water_um2_per_um3": {"400 to 700 nm": 24, "700 to 1350 nm": 4.6}, "mean_interband_ε2_from_800_to_2500_nm": 31}, "structure": {"cell": {"a": 4.126, "b": 12.489, "c": 6.97}, "sites": [["Ca", "2a", 0, 0, 0], ["Pd", "4l", 0, 0.5, 0.2729], ["Pd", "8n", 0, 0.1713, 0.2659], ["Zn", "2d", 0, 0, 0.5], ["Zn", "4i", 0, 0.3238, 0], ["Zn", "4j", 0, 0.3351, 0.5]], "relaxed_in": "r²SCAN", "starting_structure": "a calculated one from the Alexandria database"}, "ground_state": {"method": "r²SCAN", "program": "dft", "energy_above_hull_meV_per_atom": 60, "magnetic_order": "none"}, "notes_on_the_results": {"notes": ["The free electrons' plasma energy is 5.59 eV (4.7 along a, 5.1 along b and 6.8 along c). The plasmon is given for light polarised along c, where the crystal conducts best. That polarisation's ε₁ first rises through zero at 6.99 eV, but with an ε₂ of 3.5 that is too damped to count as a plasmon. With such a loss a zero counts only if its width is under a fifth of its energy, and this one's width is 4.65 eV. The lowest zero that is sharp, or has little loss, is the plasmon at 11.32 eV.", "For light polarised along c, the ε₂ of the transitions between bands is already over 1 at 0.3 eV, the lowest energy that is looked at, so no onset is given. A clear window, in which it stays under 1 just above the plasmon, is looked for only where the plasmon lies under 5 eV.", "At 633 nm, depending on the polarisation, it reflects 60% along a, 60% along b and 68% along c, a contrast of 8 points.", "The absorption of a small sphere of it in water has no strong, clear peak between 0.5 and 5 eV, but rises to 77 μm² per μm³ by 5 eV. The sphere's plasmon needs ε₁ near −3.5 and a small ε₂.", "From 4.81 eV to 5.84 eV, ε₁ is negative for one polarisation and positive for another, and that is the widest of several such stretches. But to count as hyperbolic it has to be larger in size than ε₂ in both, and no such range is 0.05 eV wide. Within that stretch it comes nearest at 5.40 eV, where ε is 0.38 + 5.3i along a, 0.86 + 5.5i along b and −1.3 + 4.4i along c."]}, "run_times": {"this_property": ["r²SCAN single point with independent-particle optics (12 atoms, 384 k-points, 181 bands, k·p interpolation between the k-points): 4.7 min on 4 vCPUs (AMD EPYC)."]}}